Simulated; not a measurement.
{"material": "amorphous SiO₂/largely crystalline HfO₂ with an oxide layer of 75% Na and 25% Ti", "family": "dipole layers between amorphous silica and largely crystalline hafnia", "design": {"dopant": "Ti", "codopant": "Na", "share": 75}, "added_cations_1e14_per_cm2": {"Na": 5.44, "Ti": 1.81}, "method": "Learned potentials made this structure. NEP89 quenched the two films, and PET-MAD relaxed them, and then, with every mass set to 25 u, melted the middle of the stack at 5000 K, held it at 3200 K for 4.5 ps, cooled it to 1400 K in 9 ps and then to 100 K, and relaxed it. r²SCAN at 500 eV (PAW, Γ point, dipole correction) then relaxed it for up to 12 steps, towards 0.12 eV/Å. Atoms tagged 0 stayed where the potentials put them, and those tagged 2 moved as one body. The undoped stacks' and crystalline oxides' values were calculated beforehand in the DFT code, with the same PAW files. A threshold shift is the vacuum step of a blank, which is the same stack with a layer of HfO₂, less this stack's.", "check_against_measurements": "This method missed its check: for six elements, differences between mean shifts were 0.32 V off, where 0.25 was allowed and predicting no change gives 0.44. That supports a large change's direction, and not its size. The other quantities are unchecked. No measured shift was compared for Na. Measured with Ti alone, in other stacks: about +0.25 V for 1 nm of its oxide (Maeng et al., Applied Physics Letters 96, 082905, 2010).", "limits": "There is no silicon channel, gate metal or fixed charge, and the layer was put at the interface by hand. The potentials have no explicit long-range electrostatics. PET-MAD's energies favour large dipoles more than r²SCAN's do, so it probably exaggerates differences between layers. The slab's free faces can set its gap. The melt's height is fixed by an assumed volume for each oxide, which the added thickness mostly repeats.", "note": "This is one small glass. Its step scatters from glass to glass by 0.6 to 1.2 V, depending on the layer, so only the mean of many is a prediction. A state's shares are as the DFT code divides it among the atoms, and another division would give other shares.", "zero_of_the_shifts": "The blank only adds HfO₂ to HfO₂, which should shift nothing, yet its vacuum step lies 0.26 ± 0.05 V from that of the stack with no layer, for an unknown cause. So the zero of these shifts is unsure by about that much, and those from the blank were mostly more negative than the measured ones.", "threshold_shift_of_all_cells_V": {"mean": -1.309, "standard_error": 0.075, "cells": 128, "mean_from_the_stack_with_no_layer": -1.045}, "r2SCAN": {"vacuum_step_hafnia_less_silica_eV": -0.902, "slab_gap_eV": 3.146, "highest_filled_state_shares": {"Si": 0.04, "O": 0.94, "Hf": 0.0, "Na": 0.02, "Ti": 0.0}, "lowest_empty_state_shares": {"Si": 0.0, "O": 0.19, "Hf": 0.03, "Na": 0.0, "Ti": 0.77}, "threshold_shift_V": -0.791, "largest_force_left_eV_per_angstrom": 0.089, "dopants": {"Na": {"effective_coordination_number": 3.75, "oxygen_bond_angstrom": 2.352, "share_of_its_oxygens_on_Si": 0.7, "share_of_its_oxygens_on_Hf": 0.52}, "Ti": {"effective_coordination_number": 4.53, "oxygen_bond_angstrom": 1.878, "share_of_its_oxygens_on_Si": 0.4, "share_of_its_oxygens_on_Hf": 0.7}}, "Si_O_Si_bridges": 40, "oxygens_on_one_Si": 16, "O_O_bonds": 0}, "structure_from_the_learned_potentials": {"cell_angstrom": [10.5, 10.5, 28.0], "elements": "Si O O O O O Si O O O O O Si Si O Si O O O Si O O O Si O Si Si Si O O Si Si O Si Si Si O O O Si Si O Si O O Si O O O O O Si O Si O O O O Si O Si O Si O O O O O O O O O O O O O O O Hf Hf O O O O O Hf Hf Hf Hf O O O O O O O Hf O Hf Hf O Hf O Hf Hf O O O O O Hf O O O O O O Hf O O O Hf O O Hf Hf O Hf O O Hf O Hf Hf O Hf O O O O O O Hf Hf O Na Ti Na Na O Na O O Na O O O Na Ti", "tags": "110111110011111110000100100001110110001000001000001010101010001011100111111222121221212111212211212222212221112112122112121111122212212211122211111111111111111", "positions_angstrom": [[0.464, 1.278, 11.375], [0.478, 5.0, 13.375], [5.498, 1.942, 7.589], [5.492, 7.84, 11.564], [7.486, 1.396, 12.874], [3.556, 7.922, 9.729], [2.509, 6.743, 9.27], [4.293, 2.109, 14.814], [8.62, 5.064, 6.49], [3.021, 6.167, 7.796], [3.594, 1.714, 12.383], [7.435, 3.661, 11.048], [4.855, 8.64, 10.323], [7.481, 2.989, 12.595], [1.737, 5.417, 15.585], [0.58, 0.79, 15.301], [7.862, 6.192, 11.667], [2.45, 4.68, 5.587], [6.457, 4.384, 7.818], [3.416, 8.642, 6.051], [3.221, 0.674, 7.229], [8.175, 5.643, 9.113], [1.993, 8.897, 6.847], [6.089, 3.212, 6.767], [0.175, 9.848, 14.67], [8.752, 9.887, 7.112], [2.376, 6.126, 6.281], [6.188, 8.374, 7.602], [5.011, 3.895, 5.764], [3.696, 1.778, 9.709], [1.99, 5.352, 13.99], [3.402, 0.856, 11.039], [9.232, 0.253, 5.812], [8.276, 5.028, 10.625], [10.315, 4.004, 12.315], [0.744, 7.982, 7.373], [3.233, 3.182, 7.582], [9.786, 8.64, 7.284], [1.09, 7.534, 8.902], [7.53, 5.58, 7.606], [8.826, 3.444, 6.391], [0.48, 1.343, 7.43], [0.002, 1.269, 5.87], [3.533, 9.895, 5.02], [2.455, 5.598, 10.328], [3.462, 3.5, 5.983], [7.404, 2.807, 5.919], [4.726, 8.61, 6.984], [8.807, 0.345, 8.431], [3.287, 2.171, 5.076], [6.42, 7.075, 16.875], [3.953, 1.818, 8.131], [1.832, 0.449, 11.02], [2.821, 0.724, 5.623], [1.798, 1.54, 14.454], [9.991, 2.781, 5.463], [6.334, 3.682, 13.485], [9.069, 2.975, 7.933], [6.25, 6.246, 15.43], [6.768, 6.92, 7.183], [9.789, 1.638, 8.49], [0.836, 6.633, 6.443], [3.057, 2.354, 13.811], [7.237, 9.408, 6.938], [4.396, 10.102, 10.894], [10.399, 1.84, 9.934], [10.008, 0.402, 12.241], [3.229, 7.18, 5.37], [1.272, 0.677, 5.109], [9.867, 4.665, 10.89], [8.978, 3.508, 13.074], [6.03, 8.688, 9.182], [7.546, 5.246, 15.568], [9.087, 5.366, 19.335], [6.278, 5.58, 19.002], [10.139, 5.394, 22.93], [2.082, 5.4, 22.97], [7.65, 3.651, 21.162], [2.643, 5.207, 17.325], [0.934, 0.144, 22.55], [8.13, 8.936, 12.743], [10.177, 3.643, 20.973], [2.083, 8.893, 22.97], [2.526, 6.68, 13.358], [4.884, 5.406, 22.912], [10.366, 0.103, 18.81], [3.515, 8.898, 21.435], [10.49, 3.62, 18.853], [5.713, 3.388, 15.36], [3.693, 0.485, 17.301], [4.885, 1.905, 22.913], [3.566, 7.023, 17.337], [10.176, 7.145, 20.974], [4.925, 7.15, 20.953], [9.121, 1.985, 19.294], [9.684, 1.595, 15.101], [8.767, 5.401, 21.458], [3.883, 3.473, 17.285], [8.767, 1.901, 21.457], [0.935, 7.146, 22.552], [7.652, 7.153, 21.162], [6.175, 0.154, 22.545], [4.884, 8.903, 22.909], [4.899, 0.141, 18.845], [0.936, 3.645, 22.552], [2.396, 0.146, 21.152], [4.924, 3.649, 20.957], [3.862, 8.896, 19.357], [9.026, 7.148, 17.329], [3.781, 5.295, 19.262], [6.177, 3.652, 22.545], [9.091, 3.707, 17.366], [1.063, 0.677, 16.882], [7.324, 5.403, 22.974], [6.288, 1.678, 18.753], [2.399, 3.649, 21.155], [10.14, 8.902, 22.929], [8.736, 0.092, 13.867], [6.165, 9.138, 18.253], [2.086, 1.895, 22.97], [4.946, 5.302, 15.499], [6.177, 7.153, 22.542], [6.538, 3.745, 17.375], [8.808, 0.168, 17.49], [4.952, 7.225, 18.693], [7.804, 5.411, 17.677], [0.902, 8.878, 18.553], [3.516, 1.898, 21.438], [7.327, 1.905, 22.98], [7.648, 0.155, 21.163], [5.145, 3.683, 18.873], [7.324, 8.904, 22.976], [3.515, 5.4, 21.437], [7.846, 2.011, 17.499], [2.396, 7.148, 21.15], [8.766, 8.904, 21.456], [8.956, 8.883, 19.324], [1.034, 5.618, 18.542], [2.849, 3.96, 13.627], [4.923, 0.151, 20.956], [10.144, 1.895, 22.926], [10.175, 0.142, 20.971], [10.336, 7.248, 18.905], [7.859, 8.864, 17.193], [7.668, 9.554, 15.372], [2.475, 9.027, 17.016], [2.488, 1.902, 17.816], [1.605, 3.747, 9.656], [1.009, 8.352, 13.111], [6.91, 1.809, 15.775], [9.729, 4.02, 15.213], [1.162, 1.732, 19.164], [6.311, 7.189, 14.143], [5.574, 0.177, 14.945], [0.84, 2.766, 11.992], [3.756, 1.976, 19.348], [1.412, 3.402, 17.387], [4.027, 5.865, 11.957], [7.057, 7.582, 12.527]]}, "structure_after_r2SCAN": {"cell_angstrom": [10.5, 10.5, 28.0], "elements": "Si O O O O O Si O O O O O Si Si O Si O O O Si O O O Si O Si Si Si O O Si Si O Si Si Si O O O Si Si O Si O O Si O O O O O Si O Si O O O O Si O Si O Si O O O O O O O O O O O O O O O Hf Hf O O O O O Hf Hf Hf Hf O O O O O O O Hf O Hf Hf O Hf O Hf Hf O O O O O Hf O O O O O O Hf O O O Hf O O Hf Hf O Hf O O Hf O Hf Hf O Hf O O O O O O Hf Hf O Na Ti Na Na O Na O O Na O O O Na Ti", "tags": "110111110011111110000100100001110110001000001000001010101010001011100111111222121221212111212211212222212221112112122112121111122212212211122211111111111111111", "positions_angstrom": [[0.598, 1.406, 11.338], [0.832, 5.142, 13.254], [5.498, 1.942, 7.589], [5.586, 7.862, 11.564], [7.729, 1.619, 12.804], [3.602, 7.902, 9.743], [2.53, 6.746, 9.279], [4.528, 2.207, 14.742], [8.62, 5.064, 6.49], [3.021, 6.167, 7.796], [3.781, 1.736, 12.342], [7.631, 3.881, 11.053], [4.901, 8.631, 10.33], [7.746, 3.209, 12.583], [2.238, 5.501, 15.459], [0.861, 0.987, 15.267], [8.126, 6.451, 11.594], [2.45, 4.68, 5.587], [6.457, 4.384, 7.818], [3.416, 8.642, 6.051], [3.221, 0.674, 7.229], [8.235, 5.718, 9.069], [1.993, 8.897, 6.847], [6.089, 3.212, 6.767], [0.381, 10.088, 14.61], [8.752, 9.887, 7.112], [2.376, 6.126, 6.281], [6.188, 8.374, 7.602], [5.011, 3.895, 5.764], [3.758, 1.813, 9.704], [2.359, 5.49, 13.849], [3.499, 0.882, 11.023], [9.232, 0.253, 5.812], [8.471, 5.225, 10.599], [10.593, 4.187, 12.196], [0.744, 7.982, 7.373], [3.233, 3.182, 7.582], [9.786, 8.64, 7.284], [1.118, 7.543, 8.901], [7.53, 5.58, 7.606], [8.826, 3.444, 6.391], [0.48, 1.343, 7.43], [0.002, 1.269, 5.87], [3.533, 9.895, 5.02], [2.501, 5.581, 10.318], [3.462, 3.5, 5.983], [7.404, 2.807, 5.919], [4.726, 8.61, 6.984], [8.807, 0.345, 8.431], [3.287, 2.171, 5.076], [6.952, 7.19, 16.831], [3.953, 1.818, 8.131], [1.926, 0.507, 11.007], [2.821, 0.724, 5.623], [1.965, 1.811, 14.337], [9.991, 2.781, 5.463], [6.626, 3.889, 13.513], [9.069, 2.975, 7.933], [6.762, 6.364, 15.382], [6.768, 6.92, 7.183], [9.789, 1.638, 8.49], [0.836, 6.633, 6.443], [3.316, 2.491, 13.724], [7.237, 9.408, 6.938], [4.453, 10.104, 10.861], [10.437, 1.868, 9.912], [10.176, 0.607, 12.296], [3.229, 7.18, 5.37], [1.272, 0.677, 5.109], [10.068, 4.856, 10.803], [9.276, 3.698, 13.009], [6.056, 8.682, 9.177], [8.152, 5.522, 15.434], [9.738, 5.478, 19.192], [6.919, 5.636, 18.891], [10.798, 5.506, 22.78], [2.741, 5.512, 22.819], [8.309, 3.764, 21.011], [3.299, 5.331, 17.148], [1.593, 0.256, 22.4], [8.164, 9.238, 12.672], [10.835, 3.756, 20.823], [2.742, 9.006, 22.82], [2.872, 6.828, 13.216], [5.543, 5.518, 22.761], [10.953, 0.208, 18.67], [4.173, 9.011, 21.285], [11.106, 3.753, 18.7], [6.012, 3.407, 15.359], [4.305, 0.564, 17.16], [5.544, 2.017, 22.763], [4.139, 7.162, 17.216], [10.835, 7.258, 20.823], [5.584, 7.263, 20.803], [9.753, 2.122, 19.082], [9.937, 1.816, 15.275], [9.426, 5.514, 21.307], [4.556, 3.538, 17.12], [9.426, 2.014, 21.307], [1.593, 7.259, 22.402], [8.311, 7.266, 21.012], [6.834, 0.266, 22.395], [5.543, 9.015, 22.759], [5.548, 0.268, 18.714], [1.595, 3.758, 22.402], [3.055, 0.258, 21.002], [5.583, 3.761, 20.807], [4.477, 9.007, 19.213], [9.628, 7.26, 17.205], [4.419, 5.38, 19.078], [6.836, 3.765, 22.394], [9.734, 3.876, 17.195], [1.544, 0.813, 16.759], [7.983, 5.516, 22.824], [6.925, 1.773, 18.507], [3.058, 3.761, 21.005], [10.798, 9.014, 22.779], [8.879, 0.3, 13.866], [6.788, 9.23, 18.23], [2.745, 2.007, 22.819], [5.47, 5.403, 15.544], [6.836, 7.266, 22.392], [7.192, 3.846, 17.175], [9.364, 0.24, 17.389], [5.546, 7.321, 18.57], [8.421, 5.527, 17.543], [1.505, 9.004, 18.412], [4.174, 2.01, 21.288], [7.986, 2.017, 22.829], [8.307, 0.267, 21.013], [5.83, 3.762, 18.722], [7.983, 9.017, 22.825], [4.174, 5.513, 21.287], [8.533, 2.126, 17.158], [3.055, 7.261, 21.0], [9.425, 9.016, 21.306], [9.587, 8.986, 19.195], [1.678, 5.749, 18.364], [3.204, 4.096, 13.434], [5.582, 0.264, 20.806], [10.803, 2.008, 22.776], [10.834, 0.254, 20.82], [10.973, 7.355, 18.75], [8.426, 8.953, 17.129], [8.008, 9.659, 15.36], [3.108, 9.137, 16.965], [3.087, 1.986, 17.706], [1.671, 3.771, 9.507], [1.362, 8.551, 13.114], [7.278, 1.844, 15.607], [10.156, 4.328, 15.058], [1.81, 1.817, 19.049], [6.635, 7.344, 14.12], [5.757, 0.19, 15.167], [1.059, 2.916, 11.823], [4.398, 2.09, 19.2], [2.084, 3.512, 17.293], [4.263, 5.818, 11.775], [7.224, 7.787, 12.467]]}, "run_times": ["melt and quench of 2 cells with the learned potential PET-MAD, 64 runs (159 atoms): 2,550 to 6,234 s each on 4 vCPUs (AMD EPYC, Intel Xeon).", "r²SCAN relaxation, 128 runs (159 atoms): 99 to 938 s each on 16 vCPUs (AMD EPYC, Intel Xeon).", "HSE06 single point, 4 runs (159 atoms): 542 to 815 s each on 16 vCPUs (AMD EPYC, Intel Xeon)."]}